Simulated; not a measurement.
{"formula": "YH3", "space_group": "P6_3cm", "property": "orbital make-up of the electronic states", "method": {"name": "r²SCAN, with Löwdin's projections of the states", "program": "our DFT code", "known_error": "In our tests on 61 crystals, our DFT code and VASP agreed within 0.05 eV on a centre and 1 point on a share nine times in ten, but another choice of orbitals often changes a share by 10 to 60% of itself, and typically moves a centre by 0.1 eV, or by 0.3 for an early metal's d and 0.7 for a metal's p."}, "notes": ["Our DFT code projects the states on free atoms' orbitals, made orthogonal by Löwdin's method, and our own script averages over energy, so counts and shares are approximate.", "A shell's centre is the mean energy of the middle 80% of its filled states, over all its element's atoms, and its marks are the means around their 10% and 90% points. Its count includes its share of the bonds, so a formally empty shell has one too.", "Energies are from the valence-band top, and states are counted down to −12 eV, or −17 for Y 4d. A shell may have gaps between its marks, so its centre is a mean and needn't be a level. Weight in a distant band can pull a mark far out, and the centre too.", "The shares of the highest filled and the lowest empty state are means over any states that are degenerate with them. Those within 0.3 eV can differ, since a flatter band nearby can outweigh that state.", "The rest of the states lies in shells that aren't named, such as most elements' outer s, or in no orbital, as between the atoms. Most metals' empty p shells aren't projected on, so their neighbours' counts and shares take in part of that weight.", "The d shell of Y is wide enough to take in part of the neighbours' states, so its weight in the filled states can be too high."], "caution": "The crystal's structure or ground state is in some doubt; see the notes after the results.", "values": {"filled_shells": {"Y 4d": {"electrons_per_atom": 1.9, "centre_eV": -3.71, "lower_mark_eV": -5.2, "upper_mark_eV": -2.4}, "H 1s": {"electrons_per_atom": 1.2, "centre_eV": -4.0, "lower_mark_eV": -6.2, "upper_mark_eV": -2.4}}, "shares_within_0.3_eV_of_the_valence_band_top_percent": {"H 1s": 91, "Y 4d": 7, "the rest": 2}, "shares_within_0.3_eV_of_the_conduction_band_bottom_percent": {"Y 4d": 96, "H 1s": 2, "the rest": 2}, "shares_of_the_highest_filled_state_percent": {"H 1s": 97, "the rest": 2}, "shares_of_the_lowest_empty_state_percent": {"Y 4d": 97, "H 1s": 1, "the rest": 2}}, "structure": {"cell": {"a": 6.331, "c": 6.607}, "sites": [["Y", "6c", 0.3292, 0, 0], ["H", "2a", 0, 0, 0.0651], ["H", "4b", "1/3", "2/3", 0.4545], ["H", "6c", 0.3001, 0, 0.3403], ["H", "6c", 0.3571, 0, 0.6586]], "relaxed_in": "r²SCAN", "starting_structure": "a calculated one from the Materials Project"}, "ground_state": {"method": "r²SCAN", "program": "our DFT code", "energy_above_hull_meV_per_atom": 0, "magnetic_order": "none"}, "notes_on_the_results": {"notes": ["The remaining notes are on the crystal's structure and ground state.", "In r²SCAN, a gap as narrow as this crystal's is often half the real one, or less."]}, "run_times": {"this_property": ["Our DFT code, r²SCAN single point with density of states (24 atoms, 180 k-points, 900-point k-mesh for the density of states): 17 s on 16 vCPUs (AMD EPYC)."]}}